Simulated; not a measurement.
{"formula": "Mg2NiRh2PdZn2", "space_group": "P-4m2", "property": "orbital make-up of the electronic states", "method": {"name": "r²SCAN, with Löwdin's projections of the states", "program": "our DFT code", "known_error": "In our tests on 61 crystals, our DFT code and VASP agreed within 0.05 eV on a centre and 1 point on a share nine times in ten, but another choice of orbitals often changes a share by 10 to 60% of itself, and typically moves a centre by 0.1 eV, or by 0.3 for an early metal's d and 0.7 for a metal's p."}, "notes": ["Our DFT code projects the states on free atoms' orbitals, made orthogonal by Löwdin's method, and our own script averages over energy, so counts and shares are approximate.", "A shell's centre is the mean energy of the middle 80% of its filled states, over all its element's atoms, and its marks are the means around their 10% and 90% points. Its count includes its share of the bonds, so a formally empty shell has one too.", "In our tests against measurement (in arXiv:1505.05245 and arXiv:2007.11150), r²SCAN put the d states of Zn and Cd 1.6 to 3.2 eV too high.", "Energies are from the Fermi level, and states are counted down to −12 eV, or −17 for Zn 3d. A shell may have gaps between its marks, so its centre is a mean and needn't be a level. Weight in a distant band can pull a mark far out, and the centre too.", "Densities of states are of both spins, and are converged to about 5%, except beside narrow peaks and in dips. Those at the Fermi level are averaged over about 0.1 eV, so beside a steep edge they take in its tail.", "The rest of the states lies in shells that aren't named, such as most elements' outer s, or in no orbital, as between the atoms. Most metals' empty p shells aren't projected on, so their neighbours' counts and shares take in part of that weight."], "values": {"filled_shells": {"Ni 3d": {"electrons_per_atom": 9.1, "centre_eV": -1.25, "lower_mark_eV": -2.6, "upper_mark_eV": -0.6}, "Rh 4d": {"electrons_per_atom": 8.9, "centre_eV": -1.94, "lower_mark_eV": -4.0, "upper_mark_eV": -0.7}, "Pd 4d": {"electrons_per_atom": 9.6, "centre_eV": -3.08, "lower_mark_eV": -4.7, "upper_mark_eV": -1.4}, "Zn 3d": {"electrons_per_atom": 10.0, "centre_eV": -6.82, "lower_mark_eV": -7.0, "upper_mark_eV": -6.3}}, "states_at_the_fermi_level_per_eV_per_atom": 0.36, "mean_states_per_eV_per_atom_in_ranges_from_the_fermi_level": {"−1.5 to 0 eV": 1.33, "−0.3 to 0 eV": 0.47, "0 to 0.3 eV": 0.21, "0 to 1.5 eV": 0.28}, "shares_at_the_fermi_level_percent": {"Rh 4d": 40, "Ni 3d": 22, "Pd 4d": 8, "Zn 3d": 1, "the rest": 30}, "states_at_the_fermi_level_per_eV_per_atom_of_its_element": {"Ni 3d": 0.62, "Rh 4d": 0.57, "Pd 4d": 0.23, "Zn 3d": 0.01}}, "structure": {"cell": {"a": 4.259, "c": 6.046}, "sites": [["Mg", "2g", 0, 0.5, 0.2457], ["Ni", "1a", 0, 0, 0], ["Rh", "1b", 0.5, 0.5, 0], ["Rh", "1d", 0, 0, 0.5], ["Pd", "1c", 0.5, 0.5, 0.5], ["Zn", "2g", 0, 0.5, 0.758]], "relaxed_in": "r²SCAN", "starting_structure": "a calculated one from the Open Quantum Materials Database"}, "ground_state": {"method": "r²SCAN", "program": "our DFT code", "energy_above_hull_meV_per_atom": 35, "magnetic_order": "none"}, "notes_on_the_results": {"notes": ["Within 1.5 eV of the Fermi level the density of states, per eV and atom and averaged over about 0.1 eV, is highest (2.30) at −0.90 eV. It stays above half of that from −1.88 to −0.63 eV, which reaches beyond those 1.5 eV. Within 1.5 eV of the Fermi level it is lowest (0.15) at +0.45 eV."]}, "run_times": {"this_property": ["Our DFT code, r²SCAN single point with density of states (8 atoms, 384 k-points, 2,816-point k-mesh for the density of states): 22 s on 16 vCPUs (AMD EPYC)."]}}